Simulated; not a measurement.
{"formula": "La2MgBi5", "space_group": "Cmmm", "property": "orbital make-up of the electronic states", "method": {"name": "r²SCAN+rVV10, with Löwdin's projections of the states", "program": "our DFT code", "known_error": "In our tests on 61 crystals, our DFT code and VASP agreed within 0.05 eV on a centre and 1 point on a share nine times in ten, but another choice of orbitals often changes a share by 10 to 60% of itself, and typically moves a centre by 0.1 eV, or by 0.3 for an early metal's d and 0.7 for a metal's p."}, "notes": ["Our DFT code projects the states on free atoms' orbitals, made orthogonal by Löwdin's method, and our own script averages over energy, so counts and shares are approximate.", "A shell's centre is the mean energy of the middle 80% of its filled states, over all its element's atoms, and its marks are the means around their 10% and 90% points. Its count includes its share of the bonds, so a formally empty shell has one too.", "Energies are from the Fermi level, and states are counted down to −12 eV, or −17 for La 5d, Bi 6s and Bi 6p. A shell may have gaps between its marks, so its centre is a mean and needn't be a level. Weight in a distant band can pull a mark far out, and the centre too.", "Densities of states are of both spins, and are converged to about 5%, except beside narrow peaks and in dips. Those at the Fermi level are averaged over about 0.1 eV, so beside a steep edge they take in its tail.", "The rest of the states lies in shells that aren't named, such as most elements' outer s, or in no orbital, as between the atoms. Most metals' empty p shells aren't projected on, so their neighbours' counts and shares take in part of that weight.", "The d shell of La is wide enough to take in part of the neighbours' states, so its weight in the filled states and at the Fermi level can be too high.", "The f shell of La is empty in the free atom, so its count is mixed in from other states, and its weight in the filled states and at the Fermi level depends much on the projection.", "These states are calculated without spin–orbit coupling, which would split Bi 6p."], "structure": {"cell": {"a": 9.176, "b": 10.303, "c": 5.087}, "sites": [["La", "4i", 0, 0.2166, 0], ["Mg", "2c", 0.5, 0, 0.5], ["Bi", "2d", 0, 0, 0.5], ["Bi", "4f", 0.25, 0.25, 0.5], ["Bi", "4g", 0.2876, 0, 0]], "relaxed_in": "r²SCAN+rVV10", "starting_structure": "a calculated one from the Alexandria database"}, "values": {"filled_shells": {"La 5d": {"electrons_per_atom": 2.2, "centre_eV": null, "lower_mark_eV": null, "upper_mark_eV": -0.5}, "La 4f": {"electrons_per_atom": 0.2, "centre_eV": -1.17, "lower_mark_eV": -4.2, "upper_mark_eV": -0.1}, "Bi 6s": {"electrons_per_atom": 1.8, "centre_eV": -10.9, "lower_mark_eV": -12.0, "upper_mark_eV": -7.4}, "Bi 6p": {"electrons_per_atom": 3.4, "centre_eV": -2.61, "lower_mark_eV": -4.7, "upper_mark_eV": -0.6}}, "states_at_the_fermi_level_per_eV_per_atom": 0.49, "mean_states_per_eV_per_atom_in_ranges_from_the_fermi_level": {"−1.5 to 0 eV": 0.52, "−0.3 to 0 eV": 0.57, "0 to 0.3 eV": 0.46, "0 to 1.5 eV": 0.53}, "shares_at_the_fermi_level_percent": {"Bi 6p": 62, "La 5d": 19, "La 4f": 8, "Bi 6s": 3, "the rest": 7}, "states_at_the_fermi_level_per_eV_per_atom_of_its_element": {"La 5d": 0.37, "La 4f": 0.16, "Bi 6s": 0.024, "Bi 6p": 0.48}}, "ground_state": {"method": "r²SCAN+rVV10", "program": "our DFT code", "energy_above_hull_meV_per_atom": 74, "magnetic_order": "none"}, "notes_on_the_results": {"notes": ["Part of La 5d lies far down, among the s bands, which pull its lower mark down to −9.1 eV, and can pull its centre too, which comes out at −2.75 eV, so neither is given as a value.", "Within 1.5 eV of the Fermi level the density of states, per eV and atom and averaged over about 0.1 eV, is highest (0.74) at the upper end of that range. Within 1.5 eV of the Fermi level it is lowest (0.42) at +0.10 eV."]}, "run_times": {"this_property": ["Our DFT code, r²SCAN+rVV10 single point with density of states (8 atoms, 175 k-points, 1,300-point k-mesh for the density of states): 26 s on 16 vCPUs (AMD EPYC)."]}}